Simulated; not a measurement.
{"formula": "TlPdGaF6", "space_group": "P312", "property": "electric field gradients and quadrupole couplings", "method": {"name": "r²SCAN", "program": "dft", "known_error": "In our tests on 74 crystals, none a known magnet or with a U, 83 quadrupole couplings lay typically 10% from the measured ones, but small ones can be far off, and in four salts with nearly degenerate d orbitals Fe's Mössbauer splittings were mostly 1.6 to 3 times too large."}, "notes": ["The gradients are for atoms at rest. Vzz is the tensor's principal value of largest size. A coupling is the size of eQVzz/h, for the isotope's tabulated quadrupole moment Q (Stone, IAEA, INDC(NDS)-0833, 2021).", "Spin–orbit coupling is left out, which can move the gradients at and beside Tl. In our tests it moved some heavy elements' by next to nothing, and Bi's in Bi₂Se₃ by over half.", "We haven't compared a gradient at Tl with measurement, so the known error doesn't cover it.", "The gradients are those of the magnetic state, whose order, uneven filling of the orbitals or slight distortion can give a site a gradient or an asymmetry that the structure's symmetry forbids. Where it makes a site's atoms differ, the largest is given. An NQR line leaves out the hyperfine field of that order, which would split it.", "The remaining notes are on the crystal's structure and ground state.", "r²SCAN can choose the wrong magnetic order, or give one to a crystal that really has none."], "caution": "The crystal's structure or ground state is in some doubt; see the notes after the results.", "values": {"sites": {"Tl": {"Vzz_1e21_V_per_m2": -6.47, "asymmetry": 0.0}, "Pd": {"Vzz_1e21_V_per_m2": null}, "Ga": {"Vzz_1e21_V_per_m2": 0.84, "asymmetry": 0.0, "Vzz_axis": "along c", "isotope": "69Ga", "quadrupole_coupling_size_MHz": 3.48, "highest_NQR_line_MHz": 1.74}, "F": {"Vzz_1e21_V_per_m2": -8.65, "asymmetry": 0.73}}}, "structure": {"cell": {"a": 5.483, "c": 5.925}, "sites": [["Tl", "1a", 0, 0, 0], ["Pd", "1d", "1/3", "2/3", 0.5], ["Ga", "1f", "2/3", "1/3", 0.5], ["F", "6l", 0.3895, 0.0382, 0.6814]], "relaxed_in": "r²SCAN", "starting_structure": "a calculated one from the Alexandria database"}, "ground_state": {"method": "r²SCAN", "program": "dft", "energy_above_hull_meV_per_atom": 35, "magnetic_order": "antiferromagnetic"}, "notes_on_the_results": {"notes": ["In 10²¹ V/m², Vzz comes out as +0.2 (asymmetry 0.01) at Pd. That isn't given as a value, since it's what is left of large parts that cancel, on which our codes have disagreed.", "By Löwdin's projections, Ga's p orbital along the axis of Vzz holds 0.36 electrons, and the two across it 0.38 each on average. These counts move charge from anions to cations, so they compare only between sites with like neighbours, and to about 0.03 electron. In our tests an imbalance of under 0.2 electron followed the gradient poorly.", "The remaining notes are on the crystal's structure and ground state.", "Without a U, the gap in r²SCAN of a compound with moments on an open d shell can be several times too narrow."]}, "run_times": {"this_property": ["r²SCAN single point with electric field gradients (18 atoms, 192 k-points, spin-polarised): 34 s on 16 vCPUs (Intel Xeon).", "r²SCAN single point (18 atoms, 192 k-points, spin-polarised): 32 s on 16 vCPUs (AMD EPYC).", "Together these used 18 vCPU-minutes."]}}